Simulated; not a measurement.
{"formula": "C9H15NO8", "space_group": "P2_1", "property": "refractive index and optical absorption", "method": {"name": "r²SCAN+rVV10 by independent particles, moved to HSE06's gap, without excitons, local fields, phonons or spin–orbit coupling", "program": "dft", "known_error": "In our tests on three crystals of molecules or rare-gas atoms the refractive index was 6 to 9% too high, partly because their relaxed cells are denser than the measured ones."}, "notes": ["The onsets rest on HSE06's gap, which is too narrow in such crystals, and leave out excitons, which lower a real edge and so take back much of that error, or reverse it. In our two tests, that gap lay 0.3 and 0.4 eV above the measured edge of absorption.", "Coordinates of k are in the reciprocal axes of the conventional cell.", "The remaining notes are on the crystal's structure and ground state.", "In a crystal of molecules, the gap in r²SCAN+rVV10 was typically 35 to 45% narrower than by G₀W₀ in our tests."], "caution": "Some of these results are doubtful; see the notes after them.", "values": {"refractive_index_at_long_wavelengths": 1.64, "electronic_permittivity": 2.69, "refractive_index_at_589_nm": 1.67, "refractive_index_at_589_nm_by_polarisation": {"at 18° from c": 1.64, "along b": 1.66, "at 23° from a": 1.7}, "birefringence_at_long_wavelengths": 0.036, "birefringence_at_589_nm": 0.057, "abbe_number": 31, "onset_of_direct_absorption_at_1_per_μm_eV": 4.33, "onset_above_band_gap_eV": 0.0, "onset_of_direct_absorption_at_10_per_μm_eV": 4.35, "direct_absorption_at_589_nm_per_μm": 0, "efficiency_of_an_ideal_solar_cell_0.5_μm_thick_by_direct_absorption_percent": 0.0}, "structure": {"cell": {"a": 5.061, "b": 8.362, "c": 12.889, "beta": 95.35}, "sites": [["C", "2a", 0.0322, 0, 0.4061], ["C", "2a", 0.0645, 0.419, 0.7657], ["C", "2a", 0.1051, 0.0116, 0.2969], ["C", "2a", 0.1433, 0.9322, 0.5917], ["C", "2a", 0.1603, 0.4875, 0.1912], ["C", "2a", 0.2485, 0.3485, 0.7], ["C", "2a", 0.2434, 0.926, 0.4846], ["C", "2a", 0.3812, 0.6233, 0.0521], ["C", "2a", 0.4246, 0.0903, 0.0276], ["H", "2a", -0.0446, 0.8658, 0.5898], ["H", "2a", 0.0238, 0.6164, 0.564], ["H", "2a", 0.009, 0.4368, 0.1353], ["H", "2a", 0.0614, 0.9285, 0.0948], ["H", "2a", 0.1029, 0.0564, 0.6109], ["H", "2a", 0.099, 0.6046, 0.2171], ["H", "2a", 0.2032, 0.4084, 0.2572], ["H", "2a", 0.1799, 0.6168, 0.014], ["H", "2a", 0.3408, 0.1224, 0.2034], ["H", "2a", 0.393, 0.7568, 0.4009], ["H", "2a", 0.3991, 0.7717, 0.6484], ["H", "2a", 0.4245, 0.9981, 0.4841], ["H", "2a", 0.4131, 0.743, 0.0838], ["H", "2a", 0.4667, 0.3961, 0.1139], ["H", "2a", 0.449, 0.047, 0.8051], ["O", "2a", 0.0889, 0.3852, 0.8682], ["O", "2a", 0.1988, 0.3997, 0.6006], ["O", "2a", 0.2681, 0.9752, 0.0127], ["O", "2a", 0.2925, 0.7637, 0.462], ["O", "2a", 0.3095, 0.1027, 0.2803], ["O", "2a", 0.3308, 0.8728, 0.6708], ["O", "2a", 0.4382, 0.1828, 0.1054], ["O", "2a", 0.4319, 0.2543, 0.7219], ["N", "2a", 0.4081, 0.5073, 0.1393]], "relaxed_in": "r²SCAN+rVV10", "starting_structure": "a measured one from the Crystallography Open Database"}, "ground_state": {"method": "r²SCAN+rVV10", "program": "dft", "energy_above_hull_meV_per_atom": 194, "magnetic_order": "none"}, "notes_on_the_results": {"notes": ["Every transition is moved up by 0.92 eV, which makes the least direct gap 4.33 eV, as in HSE06. That is also its band gap.", "The transition across r²SCAN+rVV10's least direct gap, at the zone-boundary point k = (0.5, 0, −0.5), is allowed: its Kane energy 2|p|²/m is 1.45 eV, as a mean over polarisations. That is summed over the 2 transitions within about 0.03 eV of the lowest. Another strong transition lies only 0.11 eV higher, and isn't counted.", "Some polarisation reaches 1 per μm at 4.33 eV, but from 5.21 to 5.38 eV none does, and only at 5.81 eV do they all. The first polarisation lies nearly perpendicular to the bc plane and the last along b, 90° apart. In between, the strongest absorption falls back to 0.00 per μm, at 5.28 eV.", "Up to 11 eV, the mean ε₂, smoothed by 0.1 eV, has peaks of 2.0 at 4.5 eV, 0.36 at 6.3 eV, 2.3 at 7.9 eV and 1.5 at 10.4 eV.", "A weaker band lies below the main absorption, and the onset at 1 per μm may be either's."]}, "run_times": {"this_property": ["HSE06 single point with band energies (66 atoms, 18 k-points, bands at 6 k-points): 51 s on 16 vCPUs (AMD EPYC).", "r²SCAN+rVV10 single point with independent-particle optics (66 atoms, 36 k-points, 18-point k-mesh for the optics, 247 bands, k·p interpolation between the k-points): 47 s on 16 vCPUs (AMD EPYC).", "r²SCAN+rVV10 single point with independent-particle optics (66 atoms, 36 k-points, 1 k-point for the optics, 88 empty bands): 36 s on 16 vCPUs (AMD EPYC).", "Together these used 36 vCPU-minutes."]}}